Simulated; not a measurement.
{"formula": "HfNb5C4", "space_group": "C2/m", "property": "surface energy and work function", "of": {"face": "(0 0 1)", "termination": "half a plane of Nb, with Nb at 1.07 Å and C at 1.48 Å beneath it as cut"}, "method": {"name": "r²SCAN on a slab", "program": "dft", "known_error": "In our r²SCAN tests, work functions were 0.2 eV too low on average and up to 0.7 (37 faces of 16 crystals), and five elements' mean surface energies within 21% of measurement; compounds' are untested."}, "notes": ["The surface stress is rough: in our test on one face of a metal, it went from 0.8 to 1.9 N/m with the mesh and the thickness.", "The cut leaves half of one plane on each side, and a face that ends in a whole plane can have very different values.", "The cut breaks 41.4 Nb–Nb (3.16 to 3.30 Å), 9.2 Nb–C (2.20 Å) and 4.6 Hf–Nb (3.17 Å) bonds per nm², for the two new faces together.", "The slab is bare and stoichiometric. A learned potential (PET-OMat) chose its cut and starting positions, from which r²SCAN relaxed it. A reconstruction may have been missed, and no other thickness was tried.", "The values leave out spin–orbit coupling."], "values": {"surface_energy_J_per_m2": 2.75, "work_function_eV": 3.24, "tensile_surface_stress_averaged_over_directions_N_per_m": 0.7, "outer_atoms_move_out_from_slab_middle_A": {"Nb": -0.2}}, "structure": {"cell": {"a": 13.793, "b": 3.156, "c": 6.337, "beta": 104.3}, "sites": [["Hf", "2a", 0, 0, 0], ["Nb", "2c", 0, 0, 0.5], ["Nb", "4i", 0.332, 0, 0.6741], ["Nb", "4i", 0.3348, 0, 0.1543], ["C", "4i", 0.1693, 0, 0.088], ["C", "4i", 0.4956, 0, 0.7403]], "relaxed_in": "r²SCAN", "starting_structure": "a calculated one from the Alexandria database", "slab": {"atoms": 60, "thickness_A": 18.4, "surface_cell": {"a": 6.31, "b": 7.07, "gamma": 77.1}}}, "ground_state": {"method": "r²SCAN", "program": "dft", "energy_above_hull_meV_per_atom": 70, "magnetic_order": "none"}, "notes_on_the_results": {"notes": ["Another cut of this face gives 2.91 J/m², as the mean of its two sides."]}, "run_times": {"this_property": ["The learned potential PET-OMat, first guess at the structure, which DFT may not use (10 atoms): 11 s on 4 vCPUs (AMD EPYC).", "The learned potential PET-OMat, screening and relaxations of candidate slabs, 4 runs (at most 112 atoms): from 41 s (1 face) to 5.3 min (17 faces) on 16 vCPUs, summing to 8.5 min.", "r²SCAN relaxation in a fixed cell, 4 runs (cell with vacuum): from 62 s (20 atoms, 72 k-points, 5 steps) to 2.4 min (60 atoms, 36 k-points, 5 steps) on 16 vCPUs, summing to 5.8 min.", "r²SCAN single point, 6 runs: from 17 s (20 atoms, 162 k-points, cell with vacuum) to 1.7 min (60 atoms, 72 k-points, cell with vacuum) on 16 vCPUs (AMD EPYC), summing to 5.1 min.", "r²SCAN single point (10 atoms, 1,620 k-points): 74 s on 4 vCPUs (Intel Xeon 6975P-C).", "r²SCAN single point (20 atoms, 792 k-points): 33 s on 16 vCPUs (AMD EPYC).", "Together these used 5.4 vCPU-hours.", "These runs were for 4 cuts of its faces together."]}}